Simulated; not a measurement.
{"material": "Cd(0001) on YF₃(010) (β-YF₃ structure)", "family": "metal films on oxides and halides", "design": {"metal": "Cd(0001)", "substrate": "YF3(010)"}, "interface": "Cd(0001) on YF₃(010) (β-YF₃ structure)", "metal_structure": "hcp", "model": "A clean film on a clean face, at 0 K. It is strained to a common cell with at least six of its atoms to a layer, and never to a smaller one or a multiple of that, even where the two lattices match, so it usually meets the face at many different sites. The work of adhesion is the work to part them, or twice the metal's surface energy if that is less. The contact angle follows from it by the Young–Dupré equation.", "method": "r²SCAN+rVV10 with PAW, in the DFT code. The learned potential PET-MAD searched for the face's reconstruction and the film's placing, and DFT relaxed the lowest that it found, with the ceramic's lower half held and the film's outer layers rigid. There is no dipole correction. Each material's crystal, the ceramic's surface energy and the metal's were calculated once beforehand, and aren't among this design's timed runs. The crystals are from the DFT code, and a surface energy whose method isn't given above is from the DFT code.", "check_against_measurements": {"summary": "The work of adhesion was compared with published wetting, mostly read at second hand (Harding 1970, Ogino 1973, Li 1992, Gladkikh 2015, and others). Nearly all is of liquid drops, whose works were divided by 0.78, the median ratio of the liquids' measured tensions to the calculated surface energies. On 46 pairs, changes were 0.73 J/m² off, against 0.84 for predicting none, but changes of substrate alone were no better than predicting none, and Fe, Co and Ni on silica came out about 1 J/m² too low. So the least change is supported only for a change of metal. A single contact angle, fitted to all pairs, does better, at 0.60. Pairs that reacted in the laboratory were left out, though some are allowed here, such as Ti on MgO. The angle was not scored, and the height and the barrier are unchecked. Three pairs that were found later, on Y₂O₃ and BaTiO₃, were missed by 0.4 to 0.6 J/m², and leave those figures nearly as they are. Only 16 of the listed crystals were compared, so the rest are unchecked, as are films of Sb, Bi and compounds.", "properties": {"work of adhesion": {"bar": "missed, with an error in a change of 0.73 J/m² where at most 0.45 was allowed, and 73% of signs right where 80% were needed", "least_change_taken_as_resolved": "0.8 J/m²"}}, "failed": {"a work of adhesion's change between two substrates": "an error in a change of 0.68 J/m², against a bar of 0.45 and 0.60 for predicting no change"}}, "work_of_adhesion_J_per_m2": 0.31, "work_to_part_J_per_m2": 0.31, "work_to_part_before_sides_relax_J_per_m2": 0.32, "work_to_part_by_PET_MAD_J_per_m2": 0.21, "given_back_as_sides_relax_J_per_m2": {"film": 0.0, "ceramic": 0.0}, "contact_angle_degrees": 108, "metal_surface_energy_J_per_m2": 0.46, "ceramic_surface_energy_mean_of_both_faces_J_per_m2": 0.81, "first_layer_above_highest_ceramic_atom_angstrom": 2.83, "first_layer_to_nearest_ceramic_atom": {"Cd–F": {"least_angstrom": 2.74, "mean_angstrom": 3.21, "film_atoms": 11, "film_atoms_near_the_least": 4, "near_means_within_angstrom": 0.35}, "Cd–Y": {"least_angstrom": 4.21, "mean_angstrom": 4.35, "film_atoms": 11, "film_atoms_near_the_least": 10, "near_means_within_angstrom": 0.35}}, "in_the_top_angstrom_of_a_cell_of_the_bare_face": "2 F", "area_angstrom2": 83.0, "film_principal_strains": [0.0104, -0.0217], "angle_as_laid_between_film_shortest_in_plane_bond_and_face_shortest_repeat_degrees": 22.7, "k_mesh": [3, 3, 1], "electron_barrier_with_HSE06_edges_eV": 3.27, "ceramic_HSE06_gap_on_its_mesh_eV": 10.32, "barrier_range_over_the_middle_atoms_eV": 0.03, "barrier_definition": "The bulk's HSE06 conduction edge, lined up on the electrostatic potential at the slab's middle atoms, less the slab's r²SCAN+rVV10 Fermi level. The range is the span of those atoms' line-ups. That span is between single sites of a thin, relaxed slab, and isn't the mean's error. In 173 test designs the innermost atoms alone moved the mean by at most about 0.25 eV.", "crystals": ["YF₃ is indexed in Pnma, with a = 6.364 Å, b = 6.838 Å, c = 4.347 Å, as DFT relaxed it. It started from the Crystallography Open Database's entry 4124705, which PET-MAD relaxed first."], "structure_relaxed_by_PET_MAD": {"cell_angstrom": [[4.347, 6.364, 0.0], [-8.694, 6.364, 0.0], [0.0, 0.0, 35.386]], "elements": ["F", "F", "F", "F", "F", "F", "Y", "Y", "Y", "Y", "Y", "Y", "F", "F", "F", "F", "F", "F", "F", "F", "F", "F", "F", "F", "F", "F", "F", "F", "F", "F", "Y", "Y", "Y", "Y", "Y", "Y", "F", "F", "F", "F", "F", "F", "F", "F", "F", "F", "F", "F", "F", "F", "F", "F", "F", "F", "Y", "Y", "Y", "Y", "Y", "Y", "F", "F", "F", "F", "F", "F", "F", "F", "F", "F", "F", "F", "F", "F", "F", "F", "F", "F", "Y", "Y", "Y", "Y", "Y", "Y", "F", "F", "F", "F", "F", "F", "F", "F", "F", "F", "F", "F", "Cd", "Cd", "Cd", "Cd", "Cd", "Cd", "Cd", "Cd", "Cd", "Cd", "Cd", "Cd", "Cd", "Cd", "Cd", "Cd", "Cd", "Cd", "Cd", "Cd", "Cd", "Cd", "Cd", "Cd", "Cd", "Cd", "Cd", "Cd", "Cd", "Cd", "Cd", "Cd", "Cd", "Cd", "Cd", "Cd", "Cd", "Cd", "Cd", "Cd", "Cd", "Cd", "Cd", "Cd"], "positions_angstrom": [[-0.607, 7.376, 5.5], [-4.954, 7.376, 5.5], [-0.607, 1.011, 5.5], [-1.57, 10.558, 5.5], [2.777, 4.194, 5.5], [-1.57, 4.194, 5.5], [-4.697, 5.563, 6.757], [-4.697, 11.927, 6.757], [-0.35, 5.563, 6.757], [-1.827, 8.745, 6.757], [-6.174, 8.745, 6.757], [-1.827, 2.38, 6.757], [-3.895, 9.683, 6.714], [0.452, 3.318, 6.714], [-3.895, 3.318, 6.714], [-2.629, 6.5, 6.714], [-6.976, 6.5, 6.714], [1.718, 6.5, 6.714], [-1.617, 10.6, 8.074], [2.73, 4.236, 8.074], [-1.617, 4.236, 8.074], [-0.559, 7.418, 8.074], [-4.906, 7.418, 8.074], [-0.559, 1.054, 8.074], [-2.703, 8.503, 8.891], [-7.05, 8.503, 8.891], [-2.703, 2.139, 8.891], [-3.82, 11.685, 8.892], [0.527, 5.321, 8.892], [-3.82, 5.321, 8.892], [-4.066, 7.196, 10.19], [0.281, 0.831, 10.19], [0.281, 7.196, 10.19], [-2.457, 10.378, 10.19], [1.89, 4.013, 10.19], [-2.456, 4.013, 10.19], [-0.378, 9.407, 10.198], [-4.725, 9.407, 10.198], [-0.378, 3.042, 10.198], [-6.144, 6.225, 10.198], [2.55, 6.225, 10.198], [-1.797, 6.225, 10.198], [-3.833, 11.672, 11.468], [0.514, 5.308, 11.468], [-3.833, 5.308, 11.468], [-2.687, 8.49, 11.468], [-7.034, 8.49, 11.468], [-2.687, 2.126, 11.468], [-0.505, 7.409, 12.381], [-4.851, 7.409, 12.382], [-0.503, 1.045, 12.383], [-1.667, 10.589, 12.382], [2.68, 4.226, 12.382], [-1.666, 4.225, 12.382], [-4.613, 5.505, 13.616], [-4.612, 11.871, 13.619], [-0.264, 5.508, 13.617], [-1.908, 8.687, 13.618], [-6.256, 8.689, 13.618], [-1.907, 2.324, 13.618], [-3.973, 9.662, 13.662], [0.373, 3.298, 13.661], [-3.972, 3.298, 13.66], [-2.544, 6.478, 13.661], [-6.891, 6.478, 13.659], [1.804, 6.48, 13.659], [-1.646, 10.563, 14.965], [2.702, 4.204, 14.964], [-1.645, 4.204, 14.962], [-0.524, 7.388, 14.963], [-4.876, 7.382, 14.963], [-0.527, 1.021, 14.968], [-2.719, 8.469, 15.808], [-7.064, 8.473, 15.804], [-2.718, 2.113, 15.812], [-3.8, 11.659, 15.811], [0.548, 5.296, 15.804], [-3.806, 5.29, 15.808], [-4.027, 7.159, 17.074], [0.337, 0.799, 17.079], [0.331, 7.158, 17.077], [-2.507, 10.334, 17.073], [1.84, 3.98, 17.078], [-2.495, 3.987, 17.07], [-0.45, 9.396, 17.184], [-4.791, 9.405, 17.166], [-0.444, 3.035, 17.172], [-6.077, 6.209, 17.18], [2.622, 6.224, 17.182], [-1.726, 6.222, 17.163], [-3.737, 11.692, 18.414], [0.604, 5.343, 18.4], [-3.717, 5.348, 18.411], [-2.807, 8.517, 18.414], [-7.123, 8.531, 18.401], [-2.78, 2.174, 18.416], [-0.649, 7.12, 21.52], [-1.04, 10.022, 21.467], [-3.791, 11.197, 21.083], [-6.577, 12.328, 21.364], [1.327, 11.753, 21.131], [-1.424, 12.922, 21.433], [-4.207, 14.07, 21.492], [1.709, 8.842, 21.044], [0.954, 14.656, 21.143], [-1.819, 15.812, 21.297], [-4.615, 16.949, 21.24], [1.102, 7.336, 24.27], [0.712, 10.226, 24.204], [-2.07, 11.386, 24.277], [-4.831, 12.53, 24.243], [3.064, 11.956, 24.233], [0.313, 13.12, 24.246], [-2.457, 14.282, 24.238], [-5.238, 15.44, 24.232], [-1.682, 8.497, 24.243], [-4.433, 9.648, 24.203], [-2.857, 17.167, 24.248], [-0.625, 7.124, 27.1], [-1.02, 10.017, 27.1], [-3.786, 11.175, 27.1], [-6.553, 12.332, 27.1], [1.351, 11.753, 27.1], [-1.415, 12.91, 27.1], [-4.182, 14.068, 27.1], [1.746, 8.86, 27.1], [0.956, 14.646, 27.1], [-1.811, 15.803, 27.1], [-4.577, 16.96, 27.1], [1.087, 7.317, 29.886], [0.692, 10.21, 29.886], [-2.074, 11.367, 29.886], [-4.84, 12.525, 29.886], [3.063, 11.946, 29.886], [0.297, 13.103, 29.886], [-2.469, 14.26, 29.886], [-5.235, 15.418, 29.886], [-1.679, 8.475, 29.886], [-4.445, 9.632, 29.886], [-2.864, 17.153, 29.886]]}, "structure_relaxed_by_DFT": {"cell_angstrom": [[4.347, 6.364, 0.0], [-8.694, 6.364, 0.0], [0.0, 0.0, 35.386]], "elements": ["F", "F", "F", "F", "F", "F", "Y", "Y", "Y", "Y", "Y", "Y", "F", "F", "F", "F", "F", "F", "F", "F", "F", "F", "F", "F", "F", "F", "F", "F", "F", "F", "Y", "Y", "Y", "Y", "Y", "Y", "F", "F", "F", "F", "F", "F", "F", "F", "F", "F", "F", "F", "F", "F", "F", "F", "F", "F", "Y", "Y", "Y", "Y", "Y", "Y", "F", "F", "F", "F", "F", "F", "F", "F", "F", "F", "F", "F", "F", "F", "F", "F", "F", "F", "Y", "Y", "Y", "Y", "Y", "Y", "F", "F", "F", "F", "F", "F", "F", "F", "F", "F", "F", "F", "Cd", "Cd", "Cd", "Cd", "Cd", "Cd", "Cd", "Cd", "Cd", "Cd", "Cd", "Cd", "Cd", "Cd", "Cd", "Cd", "Cd", "Cd", "Cd", "Cd", "Cd", "Cd", "Cd", "Cd", "Cd", "Cd", "Cd", "Cd", "Cd", "Cd", "Cd", "Cd", "Cd", "Cd", "Cd", "Cd", "Cd", "Cd", "Cd", "Cd", "Cd", "Cd", "Cd", "Cd"], "positions_angstrom": [[-0.607, 7.376, 5.5], [-4.954, 7.376, 5.5], [-0.607, 1.011, 5.5], [-1.57, 10.558, 5.5], [2.777, 4.194, 5.5], [-1.57, 4.194, 5.5], [-4.697, 5.563, 6.757], [-4.697, 11.927, 6.757], [-0.35, 5.563, 6.757], [-1.827, 8.745, 6.757], [-6.174, 8.745, 6.757], [-1.827, 2.38, 6.757], [-3.895, 9.683, 6.714], [0.452, 3.318, 6.714], [-3.895, 3.318, 6.714], [-2.629, 6.5, 6.714], [-6.976, 6.5, 6.714], [1.718, 6.5, 6.714], [-1.617, 10.6, 8.074], [2.73, 4.236, 8.074], [-1.617, 4.236, 8.074], [-0.559, 7.418, 8.074], [-4.906, 7.418, 8.074], [-0.559, 1.054, 8.074], [-2.703, 8.503, 8.891], [-7.05, 8.503, 8.891], [-2.703, 2.139, 8.891], [-3.82, 11.685, 8.892], [0.527, 5.321, 8.892], [-3.82, 5.321, 8.892], [-4.066, 7.196, 10.19], [0.281, 0.831, 10.19], [0.281, 7.196, 10.19], [-2.457, 10.378, 10.19], [1.89, 4.013, 10.19], [-2.456, 4.013, 10.19], [-0.378, 9.407, 10.198], [-4.725, 9.407, 10.198], [-0.378, 3.042, 10.198], [-6.144, 6.225, 10.198], [2.55, 6.225, 10.198], [-1.797, 6.225, 10.198], [-3.833, 11.672, 11.468], [0.514, 5.308, 11.468], [-3.833, 5.308, 11.468], [-2.687, 8.49, 11.468], [-7.034, 8.49, 11.468], [-2.687, 2.126, 11.468], [-0.509, 7.42, 12.335], [-4.855, 7.42, 12.336], [-0.508, 1.056, 12.336], [-1.665, 10.602, 12.336], [2.683, 4.238, 12.336], [-1.664, 4.238, 12.335], [-4.627, 5.529, 13.607], [-4.627, 11.894, 13.609], [-0.279, 5.531, 13.607], [-1.893, 8.711, 13.608], [-6.24, 8.712, 13.608], [-1.892, 2.348, 13.608], [-3.97, 9.683, 13.603], [0.377, 3.319, 13.601], [-3.969, 3.319, 13.6], [-2.549, 6.501, 13.602], [-6.896, 6.5, 13.601], [1.798, 6.502, 13.6], [-1.642, 10.583, 14.909], [2.705, 4.222, 14.908], [-1.641, 4.224, 14.906], [-0.527, 7.406, 14.907], [-4.879, 7.4, 14.908], [-0.532, 1.038, 14.911], [-2.729, 8.484, 15.722], [-7.076, 8.485, 15.719], [-2.729, 2.128, 15.724], [-3.788, 11.671, 15.724], [0.56, 5.309, 15.718], [-3.792, 5.303, 15.722], [-4.021, 7.161, 17.035], [0.334, 0.799, 17.04], [0.333, 7.164, 17.037], [-2.505, 10.339, 17.035], [1.843, 3.981, 17.036], [-2.494, 3.988, 17.033], [-0.443, 9.397, 17.09], [-4.787, 9.4, 17.073], [-0.437, 3.036, 17.076], [-6.081, 6.211, 17.089], [2.615, 6.223, 17.087], [-1.729, 6.224, 17.072], [-3.773, 11.682, 18.279], [0.573, 5.329, 18.269], [-3.751, 5.335, 18.278], [-2.767, 8.509, 18.282], [-7.094, 8.515, 18.27], [-2.743, 2.16, 18.28], [-0.645, 7.148, 21.207], [-1.037, 10.044, 21.168], [-3.8, 11.206, 21.024], [-6.569, 12.351, 21.139], [1.338, 11.774, 21.08], [-1.428, 12.939, 21.149], [-4.203, 14.093, 21.211], [1.722, 8.875, 20.994], [0.941, 14.672, 21.054], [-1.825, 15.831, 21.121], [-4.6, 16.978, 21.08], [1.082, 7.356, 23.939], [0.685, 10.244, 23.932], [-2.086, 11.404, 23.952], [-4.848, 12.551, 23.944], [3.053, 11.975, 23.936], [0.291, 13.136, 23.95], [-2.475, 14.299, 23.917], [-5.252, 15.453, 23.936], [-1.695, 8.511, 23.919], [-4.451, 9.666, 23.931], [-2.878, 17.189, 23.951], [-0.649, 7.135, 26.659], [-1.044, 10.028, 26.659], [-3.81, 11.185, 26.659], [-6.576, 12.342, 26.659], [1.327, 11.764, 26.659], [-1.439, 12.921, 26.659], [-4.206, 14.078, 26.659], [1.722, 8.871, 26.659], [0.932, 14.657, 26.659], [-1.834, 15.814, 26.659], [-4.601, 16.971, 26.659], [1.063, 7.328, 29.445], [0.668, 10.221, 29.445], [-2.098, 11.378, 29.445], [-4.864, 12.535, 29.445], [3.039, 11.957, 29.445], [0.273, 13.114, 29.445], [-2.493, 14.271, 29.445], [-5.259, 15.428, 29.445], [-1.703, 8.485, 29.445], [-4.469, 9.642, 29.445], [-2.888, 17.164, 29.445]]}, "run_times": ["search of a film's placings with PET-MAD (140 atoms): 82 s on 16 vCPUs (Intel Xeon).", "r²SCAN+rVV10 relaxation of a slab, 5 runs (44 to 140 atoms): 40 to 418 s each on 16 vCPUs (AMD EPYC, Intel Xeon).", "r²SCAN+rVV10 relaxation of a joined cell (140 atoms): 581 s on 16 vCPUs (AMD EPYC).", "r²SCAN+rVV10 relaxation of a bare slab, 2 runs (96 atoms): 65 to 132 s each on 16 vCPUs (AMD EPYC).", "r²SCAN+rVV10 relaxation of a bare film in the DFT code, 2 runs (44 atoms): 107 to 122 s each on 16 vCPUs (AMD EPYC).", "r²SCAN+rVV10 single point of a crystal (16 atoms): 6 s on 16 vCPUs (AMD EPYC).", "HSE06 single point of a crystal (16 atoms): 25 s on 16 vCPUs (Intel Xeon).", "r²SCAN+rVV10 single point of a joined cell (140 atoms): 92 s on 16 vCPUs (AMD EPYC)."]}